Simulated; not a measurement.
{"formula": "C18H16N2S2", "space_group": "P2_1/c", "property": "spin–orbit splittings at the band edges", "method": {"name": "r²SCAN with spin–orbit coupling", "program": "dft", "known_error": "In our tests on 11 semiconductors with no atom heavier than tellurium, r²SCAN's split-off energies were typically 5% under the measured ones (in Carrier and Wei, arXiv:cond-mat/0403409), while its gaps are usually too narrow, and its spin splittings have had only one test against measurement (Sakano et al., arXiv:1205.3005)."}, "notes": ["The bands, and so the gap, were made self-consistent with spin–orbit coupling, with no atom moved.", "The crystal has an inversion, which with time reversal keeps every level twofold, so no band's spins are split.", "Coordinates of k are in the reciprocal axes of the conventional cell.", "The remaining notes are on the crystal's structure and ground state.", "In a crystal of molecules, the gap in r²SCAN+rVV10 was typically 35 to 45% narrower than by G₀W₀ in our tests."], "structure": {"cell": {"a": 6.984, "b": 6.022, "c": 17.386, "beta": 93.03}, "sites": [["C", "4e", 0.0193, 0.1291, 0.3543], ["C", "4e", 0.092, 0.5836, 0.869], ["C", "4e", 0.1125, 0.2655, 0.3038], ["C", "4e", 0.259, 0.6444, 0.8331], ["C", "4e", 0.2531, 0.1673, 0.5642], ["C", "4e", 0.3419, 0.4939, 0.7845], ["C", "4e", 0.3784, 0.1595, 0.0307], ["C", "4e", 0.4244, 0.5351, 0.5711], ["C", "4e", 0.4549, 0.1921, 0.9591], ["H", "4e", 0.0563, 0.0692, 0.7919], ["H", "4e", 0.1051, 0.6914, 0.1182], ["H", "4e", 0.2494, 0.0173, 0.529], ["H", "4e", 0.3023, 0.1276, 0.6234], ["H", "4e", 0.3226, 0.693, 0.3425], ["H", "4e", 0.3669, 0.5619, 0.6272], ["H", "4e", 0.4192, 0.1581, 0.4269], ["H", "4e", 0.473, 0.5405, 0.7574], ["N", "4e", 0.2706, 0.2087, 0.2685], ["S", "4e", 0.0099, 0.2243, 0.07]], "relaxed_in": "r²SCAN+rVV10", "starting_structure": "a measured one from the Crystallography Open Database"}, "values": {"r²SCAN_gap_without_the_coupling_eV": 3.42, "r²SCAN_gap_with_the_coupling_eV": 3.42, "valence_top_at": "zone-boundary point k = (0.5, 0.5, 0)", "conduction_bottom_at": "near k = (0, 0.46, 0)", "valence_spin_splitting_meV": 0, "valence_spin_splitting_coefficient_α_eV_Å": 0, "conduction_spin_splitting_meV": 0, "conduction_spin_splitting_coefficient_α_eV_Å": 0}, "ground_state": {"method": "r²SCAN+rVV10", "program": "dft", "energy_above_hull_meV_per_atom": 191, "magnetic_order": "none"}, "notes_on_the_results": {"notes": ["Without the coupling, neither edge is a threefold level that lies clear of the other bands, so no split-off energy is given.", "The remaining notes are on the crystal's structure and ground state.", "Its volume ends 8% smaller than in the measured structure from which it began. The calculation leaves out thermal and zero-point expansion."]}, "run_times": {"this_property": ["r²SCAN single point, 2 runs (76 atoms): 7 s (18 k-points) and 47 s (60 k-points) on 16 vCPUs.", "r²SCAN single point with band energies, 5 runs (76 atoms, 18 k-points): from 10 s (bands at 8 k-points) to 43 s (bands at 6 k-points) on 16 vCPUs, summing to 2.2 min.", "r²SCAN+SOC single point with band energies (76 atoms, 18 k-points, with a search for the band edges over many further k-points): 22 s on 16 vCPUs (AMD EPYC).", "Together these used 56 vCPU-minutes."]}}